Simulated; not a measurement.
{"material": "Pb(111) on TiO₂(110) (rutile structure)", "family": "metal films on oxides and halides", "design": {"metal": "Pb(111)", "substrate": "TiO2(110)"}, "interface": "Pb(111) on TiO₂(110) (rutile structure)", "metal_structure": "fcc", "model": "A clean film on a clean face, at 0 K. It is strained to a common cell with at least six of its atoms to a layer, and never to a smaller one or a multiple of that, even where the two lattices match, so it usually meets the face at many different sites. The work of adhesion is the work to part them, or twice the metal's surface energy if that is less. The contact angle follows from it by the Young–Dupré equation.", "method": "r²SCAN+rVV10 with PAW, in the DFT code. The film was then moved to slabs of six and of seven layers, relaxed beforehand in the face's smallest cell. The work to part is the mean on those two, and the DFT structure and the distances are on seven layers. The ceramic's surface energy is the mean for slabs of six and of seven layers, which give 0.87 and 0.96 J/m², by r²SCAN+rVV10, with its own PAW datasets and a smooth cutoff centred on 540 eV. Those two had every atom free, 0.05 eV of smearing and a dipole correction. Each material's crystal, the ceramic's surface energy, the metal's and an insulator's band edges were calculated once beforehand, and aren't among this design's timed runs. The crystals and edges are from the DFT code, and a surface energy whose method isn't given above is from the DFT code.", "check_against_measurements": {"summary": "The work of adhesion was compared with published wetting, mostly read at second hand (Harding 1970, Ogino 1973, Li 1992, Gladkikh 2015, and others). Nearly all is of liquid drops, whose works were divided by 0.78, the median ratio of the liquids' measured tensions to the calculated surface energies. On 46 pairs, changes were 0.73 J/m² off, against 0.84 for predicting none, but changes of substrate alone were no better than predicting none, and Fe, Co and Ni on silica came out about 1 J/m² too low. So the least change is supported only for a change of metal. A single contact angle, fitted to all pairs, does better, at 0.60. Pairs that reacted in the laboratory were left out, though some are allowed here, such as Ti on MgO. The angle was not scored, and the height and the barrier are unchecked. Three pairs that were found later, on Y₂O₃ and BaTiO₃, were missed by 0.4 to 0.6 J/m², and leave those figures nearly as they are. Only 16 of the listed crystals were compared, so the rest are unchecked, as are films of Sb, Bi and compounds.", "properties": {"work of adhesion": {"bar": "missed, with an error in a change of 0.73 J/m² where at most 0.45 was allowed, and 73% of signs right where 80% were needed", "least_change_taken_as_resolved": "0.8 J/m²"}}, "failed": {"a work of adhesion's change between two substrates": "an error in a change of 0.68 J/m², against a bar of 0.45 and 0.60 for predicting no change"}}, "warnings": ["There is no Hubbard U, and no spin unless the metal is a magnet, so electrons that pass to the oxide's cations are poorly described."], "caution": "Some of these results are doubtful; see the notes after them.", "work_of_adhesion_J_per_m2": 0.54, "work_to_part_J_per_m2": 0.54, "work_to_part_before_sides_relax_J_per_m2": null, "work_to_part_by_PET_MAD_J_per_m2": null, "given_back_as_sides_relax_J_per_m2": null, "contact_angle_degrees": 81, "metal_surface_energy_J_per_m2": 0.47, "ceramic_surface_energy_mean_of_both_faces_J_per_m2": 0.91, "first_layer_above_highest_ceramic_atom_angstrom": 2.34, "first_layer_to_nearest_ceramic_atom": {"Pb–O": {"least_angstrom": 2.38, "mean_angstrom": 2.96, "film_atoms": 7, "film_atoms_near_the_least": 4, "near_means_within_angstrom": 0.35}, "Pb–Ti": {"least_angstrom": 3.83, "mean_angstrom": 3.91, "film_atoms": 7, "film_atoms_near_the_least": 7, "near_means_within_angstrom": 0.35}}, "in_the_top_angstrom_of_a_cell_of_the_bare_face": "1 O", "area_angstrom2": 76.5, "film_principal_strains": [0.0574, -0.027], "angle_as_laid_between_film_shortest_in_plane_bond_and_face_shortest_repeat_degrees": 32.1, "k_mesh": [5, 2, 1], "electron_barrier_with_HSE06_edges_eV": null, "ceramic_HSE06_gap_on_its_mesh_eV": 3.39, "barrier_range_over_the_middle_atoms_eV": null, "barrier_definition": "The bulk's HSE06 conduction edge, lined up on the electrostatic potential at the slab's middle atoms, less the slab's r²SCAN+rVV10 Fermi level. The range is the span of those atoms' line-ups. That span is between single sites of a thin, relaxed slab, and isn't the mean's error. In 173 test designs the innermost atoms alone moved the mean by at most about 0.25 eV.", "bulk_HSE06_and_r2SCAN_edges_seconds_on_16_CPUs": 7, "structure_relaxed_by_PET_MAD": {"cell_angstrom": [[0.0, -5.904, 0.0], [12.964, -2.952, 0.0], [0.0, 0.0, 30.995]], "elements": ["O", "O", "O", "O", "Ti", "Ti", "Ti", "Ti", "Ti", "Ti", "Ti", "Ti", "O", "O", "O", "O", "O", "O", "O", "O", "O", "O", "O", "O", "O", "O", "O", "O", "Ti", "Ti", "Ti", "Ti", "Ti", "Ti", "Ti", "Ti", "O", "O", "O", "O", "O", "O", "O", "O", "O", "O", "O", "O", "O", "O", "O", "O", "Ti", "Ti", "Ti", "Ti", "Ti", "Ti", "Ti", "Ti", "O", "O", "O", "O", "O", "O", "O", "O", "O", "O", "O", "O", "Pb", "Pb", "Pb", "Pb", "Pb", "Pb", "Pb", "Pb", "Pb", "Pb", "Pb", "Pb", "Pb", "Pb", "Pb", "Pb", "Pb", "Pb", "Pb", "Pb", "Pb", "Pb", "Pb", "Pb", "Pb", "Pb", "Pb", "Pb"], "positions_angstrom": [[3.242, -5.894, 5.5], [3.242, -2.942, 5.5], [9.724, -5.894, 5.5], [9.724, -2.942, 5.5], [6.484, -5.902, 6.844], [6.484, -2.95, 6.844], [0.002, -2.95, 6.844], [0.002, -5.902, 6.844], [3.243, -4.412, 6.58], [3.243, -1.46, 6.58], [9.725, -4.412, 6.58], [9.725, -7.364, 6.58], [1.203, -4.42, 6.556], [1.203, -1.468, 6.556], [7.685, -4.42, 6.556], [7.685, -7.372, 6.556], [5.283, -4.42, 6.554], [5.283, -1.468, 6.554], [11.765, -4.42, 6.554], [11.765, -7.371, 6.554], [3.243, -5.902, 8.021], [3.243, -2.95, 8.021], [9.724, -5.902, 8.021], [9.724, -2.95, 8.021], [6.482, -5.902, 8.69], [6.482, -2.95, 8.69], [0.0, -2.95, 8.69], [0.0, -5.902, 8.69], [3.241, -5.904, 9.963], [3.241, -2.952, 9.963], [9.723, -5.904, 9.963], [9.723, -2.952, 9.963], [6.482, -4.428, 9.963], [6.482, -1.476, 9.963], [0.0, -1.476, 9.963], [0.0, -4.428, 9.963], [4.509, -4.428, 9.963], [4.509, -1.476, 9.963], [10.991, -4.428, 9.963], [10.991, -7.38, 9.963], [1.972, -4.428, 9.963], [1.972, -1.476, 9.963], [8.454, -4.428, 9.963], [8.454, -7.38, 9.963], [6.482, -5.903, 11.282], [6.482, -2.952, 11.272], [-0.001, -2.951, 11.284], [0.002, -5.903, 11.282], [3.243, -5.912, 12.007], [3.233, -2.954, 12.011], [9.719, -5.92, 12.006], [9.728, -2.952, 12.016], [6.483, -5.897, 13.114], [6.48, -2.945, 13.093], [-0.002, -2.946, 13.112], [0.002, -5.897, 13.106], [3.24, -4.364, 13.347], [3.241, -1.419, 13.31], [9.723, -4.348, 13.374], [9.723, -7.314, 13.297], [1.219, -4.425, 13.434], [1.222, -1.474, 13.431], [7.699, -4.421, 13.424], [7.701, -7.381, 13.423], [5.261, -4.421, 13.425], [5.261, -1.478, 13.422], [11.745, -4.423, 13.439], [11.74, -7.381, 13.437], [3.244, -5.896, 14.546], [3.256, -2.946, 14.563], [9.716, -5.894, 14.546], [9.697, -2.948, 14.577], [15.589, -8.87, 16.823], [13.725, -11.85, 16.944], [11.899, -8.892, 16.922], [19.323, -8.91, 16.916], [17.383, -11.823, 16.699], [23.014, -14.774, 16.866], [21.258, -11.834, 16.679], [15.621, -11.021, 19.638], [13.707, -8.035, 19.712], [11.928, -10.987, 19.722], [19.314, -10.988, 19.657], [17.476, -13.949, 19.633], [22.974, -11.03, 19.645], [21.11, -13.94, 19.664], [15.581, -13.137, 22.635], [13.73, -10.185, 22.635], [11.878, -7.234, 22.635], [19.285, -13.137, 22.635], [17.433, -10.185, 22.635], [22.989, -13.137, 22.635], [21.137, -10.185, 22.635], [15.582, -9.202, 25.495], [13.73, -12.153, 25.495], [11.878, -9.202, 25.495], [19.285, -9.202, 25.495], [17.433, -12.153, 25.495], [22.989, -15.105, 25.495], [21.137, -12.153, 25.495]]}, "structure_relaxed_by_DFT": {"cell_angstrom": [[0.0, -5.904, 0.0], [12.964, -2.952, 0.0], [0.0, 0.0, 43.97]], "elements": ["O", "O", "O", "O", "Ti", "Ti", "Ti", "Ti", "Ti", "Ti", "Ti", "Ti", "O", "O", "O", "O", "O", "O", "O", "O", "O", "O", "O", "O", "O", "O", "O", "O", "Ti", "Ti", "Ti", "Ti", "Ti", "Ti", "Ti", "Ti", "O", "O", "O", "O", "O", "O", "O", "O", "O", "O", "O", "O", "O", "O", "O", "O", "Ti", "Ti", "Ti", "Ti", "Ti", "Ti", "Ti", "Ti", "O", "O", "O", "O", "O", "O", "O", "O", "O", "O", "O", "O", "O", "O", "O", "O", "Ti", "Ti", "Ti", "Ti", "Ti", "Ti", "Ti", "Ti", "O", "O", "O", "O", "O", "O", "O", "O", "O", "O", "O", "O", "O", "O", "O", "O", "Ti", "Ti", "Ti", "Ti", "Ti", "Ti", "Ti", "Ti", "O", "O", "O", "O", "O", "O", "O", "O", "O", "O", "O", "O", "O", "O", "O", "O", "Ti", "Ti", "Ti", "Ti", "Ti", "Ti", "Ti", "Ti", "O", "O", "O", "O", "O", "O", "O", "O", "O", "O", "O", "O", "O", "O", "O", "O", "Ti", "Ti", "Ti", "Ti", "Ti", "Ti", "Ti", "Ti", "O", "O", "O", "O", "O", "O", "O", "O", "O", "O", "O", "O", "Pb", "Pb", "Pb", "Pb", "Pb", "Pb", "Pb", "Pb", "Pb", "Pb", "Pb", "Pb", "Pb", "Pb", "Pb", "Pb", "Pb", "Pb", "Pb", "Pb", "Pb", "Pb", "Pb", "Pb", "Pb", "Pb", "Pb", "Pb"], "positions_angstrom": [[3.161, -5.904, 5.536], [3.161, -2.952, 5.536], [-3.32, -2.952, 5.536], [-3.32, 0.0, 5.536], [6.402, -5.904, 7.027], [6.402, -2.952, 7.027], [-0.079, -2.952, 7.027], [-0.079, 0.0, 7.027], [3.162, -4.428, 6.599], [3.162, -1.476, 6.599], [-3.32, -1.476, 6.6], [-3.32, 1.476, 6.6], [1.141, -4.428, 6.689], [1.141, -1.476, 6.689], [-5.341, -1.476, 6.689], [-5.341, 1.476, 6.689], [5.182, -4.428, 6.689], [5.182, -1.476, 6.689], [-1.299, -1.476, 6.689], [-1.299, 1.476, 6.689], [3.162, -5.904, 8.085], [3.162, -2.952, 8.084], [-3.32, -2.952, 8.086], [-3.32, -0.0, 8.085], [6.404, -5.903, 21.841], [6.404, -2.951, 21.841], [-0.078, -2.951, 21.843], [-0.078, 0.001, 21.843], [3.164, -5.904, 23.167], [3.162, -2.953, 23.141], [-3.319, -2.953, 23.175], [-3.318, -0.001, 23.138], [6.405, -4.428, 23.008], [6.405, -1.475, 23.007], [-0.077, -1.476, 23.01], [-0.078, 1.476, 23.01], [4.451, -4.426, 23.133], [4.451, -1.475, 23.132], [-2.031, -1.474, 23.133], [-2.031, 1.476, 23.133], [1.876, -4.426, 23.132], [1.876, -1.476, 23.132], [-4.606, -1.474, 23.132], [-4.606, 1.476, 23.132], [6.405, -5.903, 24.404], [6.404, -2.951, 24.398], [-0.08, -2.952, 24.404], [-0.075, 0.0, 24.404], [3.164, -5.903, 25.102], [3.16, -2.95, 25.107], [-3.32, -2.951, 25.102], [-3.317, 0.003, 25.108], [6.405, -5.904, 26.195], [6.403, -2.952, 26.184], [-0.088, -2.952, 26.194], [-0.068, -0.0, 26.193], [3.164, -4.422, 26.466], [3.162, -1.492, 26.463], [-3.32, -1.466, 26.47], [-3.319, 1.455, 26.465], [1.148, -4.425, 26.534], [1.148, -1.479, 26.533], [-5.335, -1.474, 26.529], [-5.335, 1.473, 26.53], [5.179, -4.426, 26.529], [5.179, -1.478, 26.529], [-1.303, -1.473, 26.534], [-1.304, 1.472, 26.533], [3.161, -5.904, 27.636], [3.179, -2.953, 27.647], [-3.318, -2.952, 27.637], [-3.332, -0.001, 27.647], [9.645, -5.903, 18.604], [9.645, -2.951, 18.604], [3.163, -2.951, 18.604], [3.163, 0.0, 18.604], [6.403, -5.904, 19.792], [6.404, -2.953, 19.794], [-0.075, -2.953, 19.794], [-0.081, -0.001, 19.794], [9.645, -4.45, 19.865], [9.645, -1.487, 19.86], [3.163, -1.488, 19.86], [3.163, 1.456, 19.864], [7.662, -4.427, 19.871], [7.662, -1.476, 19.871], [1.181, -1.476, 19.872], [1.181, 1.477, 19.872], [5.145, -4.427, 19.871], [5.145, -1.476, 19.872], [-1.336, -1.475, 19.872], [-1.336, 1.476, 19.872], [9.645, -5.902, 21.155], [9.645, -2.95, 21.161], [3.163, -2.95, 21.16], [3.163, 0.002, 21.156], [12.885, -5.903, 15.342], [12.885, -2.951, 15.342], [6.403, -2.951, 15.341], [6.403, 0.001, 15.341], [9.644, -5.903, 16.549], [9.644, -2.952, 16.561], [3.162, -2.952, 16.558], [3.162, 0.0, 16.55], [12.885, -4.427, 16.612], [12.885, -1.476, 16.612], [6.403, -1.476, 16.611], [6.403, 1.476, 16.611], [10.922, -4.427, 16.616], [10.922, -1.474, 16.616], [4.44, -1.474, 16.616], [4.44, 1.477, 16.616], [8.367, -4.427, 16.616], [8.367, -1.474, 16.616], [1.885, -1.475, 16.616], [1.885, 1.477, 16.616], [12.885, -5.903, 17.884], [12.885, -2.951, 17.884], [6.403, -2.951, 17.882], [6.403, 0.001, 17.883], [16.126, -5.904, 12.083], [16.126, -2.952, 12.084], [9.644, -2.952, 12.084], [9.644, -0.0, 12.084], [12.884, -5.904, 13.425], [12.885, -2.952, 13.425], [6.403, -2.952, 13.424], [6.403, -0.0, 13.424], [16.126, -4.436, 13.282], [16.126, -1.482, 13.281], [9.644, -1.484, 13.283], [9.644, 1.47, 13.282], [14.144, -4.428, 13.354], [14.144, -1.476, 13.354], [7.662, -1.476, 13.354], [7.662, 1.476, 13.354], [11.626, -4.428, 13.354], [11.626, -1.476, 13.354], [5.144, -1.476, 13.354], [5.144, 1.476, 13.354], [16.126, -5.902, 14.638], [16.126, -2.95, 14.638], [9.644, -2.95, 14.638], [9.644, 0.001, 14.638], [19.366, -5.904, 8.82], [19.366, -2.952, 8.82], [12.885, -2.952, 8.82], [12.884, 0.0, 8.82], [16.124, -5.904, 9.915], [16.124, -2.952, 9.916], [9.643, -2.952, 9.915], [9.642, -0.0, 9.916], [19.365, -4.428, 10.207], [19.365, -1.476, 10.207], [12.883, -1.476, 10.208], [12.883, 1.476, 10.208], [17.412, -4.428, 10.076], [17.412, -1.476, 10.076], [10.93, -1.476, 10.076], [10.93, 1.476, 10.076], [14.839, -4.428, 10.076], [14.839, -1.476, 10.076], [8.357, -1.476, 10.076], [8.357, 1.476, 10.076], [19.366, -5.904, 11.379], [19.366, -2.952, 11.379], [12.884, -2.952, 11.38], [12.885, 0.0, 11.38], [15.584, -8.85, 29.97], [13.74, -11.84, 30.04], [11.92, -8.881, 30.034], [19.318, -8.886, 30.046], [17.425, -11.822, 29.91], [23.056, -14.749, 29.975], [21.195, -11.834, 29.934], [15.643, -11.02, 32.769], [13.675, -7.989, 32.794], [11.964, -10.945, 32.802], [19.304, -10.953, 32.755], [17.468, -13.935, 32.774], [22.964, -11.029, 32.773], [21.105, -13.923, 32.771], [15.57, -13.149, 35.612], [13.718, -10.197, 35.612], [11.866, -7.246, 35.612], [19.274, -13.149, 35.612], [17.422, -10.197, 35.612], [22.977, -13.149, 35.612], [21.125, -10.197, 35.612], [15.57, -9.213, 38.472], [13.718, -12.165, 38.472], [11.866, -9.213, 38.472], [19.274, -9.213, 38.472], [17.422, -12.165, 38.472], [22.977, -15.117, 38.472], [21.126, -12.165, 38.472]]}, "notes_on_the_results": {"warnings": ["The energies of rutile's (110) slabs swing between odd and even numbers of layers. The work to part is 0.50 J/m² on six layers and 0.57 on seven, and thicker slabs weren't tried under this film."], "why_null": "work_to_part_before_sides_relax_J_per_m2, work_to_part_by_PET_MAD_J_per_m2 and given_back_as_sides_relax_J_per_m2 weren't calculated for the slabs that give the work to part. Values of electron_barrier_with_HSE06_edges_eV and barrier_range_over_the_middle_atoms_eV that aren't known to be sound are left out."}, "run_times": ["search of a film's placings with PET-MAD (100 atoms): 54 s on 16 vCPUs (AMD EPYC).", "r²SCAN+rVV10 relaxation of a slab, 5 runs (28 to 100 atoms): 42 to 354 s each on 16 vCPUs (AMD EPYC, Intel Xeon).", "r²SCAN+rVV10 relaxation of a joined cell, 2 runs (172 to 196 atoms): 296 to 364 s each on 32 vCPUs (AMD EPYC, Intel Xeon).", "r²SCAN+rVV10 relaxation of a bare slab, 4 runs (144 to 168 atoms): 103 to 1,487 s each on 16 vCPUs (AMD EPYC, Intel Xeon).", "r²SCAN+rVV10 relaxation of a bare film in the DFT code, 4 runs (28 atoms): 31 to 161 s each on 16 vCPUs (AMD EPYC, Intel Xeon)."]}